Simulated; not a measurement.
{"formula": "MgZn7Se8", "space_group": "F-43m", "property": "a dopant's or impurity's charge states, levels and formation energy", "of": {"defect": "Ti on Zn's site", "site": ["Zn", "4b", 0.5, 0.5, 0.5]}, "series": ["Guests on Zn's site in MgZn7Se8 (F-43m)", "Ti on Zn's site in different crystals"], "results": {"r²SCAN": {"method": {"name": "r²SCAN supercell at one k-point, searched from several starting structures in PBEsol, corrected for its size, and set against HSE06's band edges, with the energies of the states that are stable or nearly so from a larger supercell of 128 atoms", "program": "VASP 6.6.1 for the supercells and the alignment of the band edges, and our DFT code for the host's permittivities, gap in HSE06 and competing phases, with our own scripts for the search, the relaxations and the size correction", "known_error": "As it's run here, against 45 measured levels of 3d metals on a site (19 in Si or Ge), this method was 0.21 eV off on average, or 17% of the gap (101% at worst), and mostly too high, where guessing mid-gap is 24% off. Any that it didn't find in the gap (8) count as at its edge. That missed our pass mark, since it often mistook the change from one guest to another. As it's run here, 30 levels of 3d metals were 0.19 eV from measured ones on average, or 22% of their mean depth, and mostly too high. Any that it didn't find in the gap (1) count as at its edge. The tests of the method as it's run here weren't blind: the calculation, and our rules for which values count, were refined after results on those cases had been seen, though nothing was fitted to them. With earlier builds and no larger supercell, a blind test passed our mark on 28 levels of Ti to Cu, nearly all in tetrahedral semiconductors, whose depths were 0.18 eV from measured ones on average (21% of the mean depth), though both in gaps of over 3.5 eV were 0.8 eV too high. Formation energies were checked only for 8 interstitial 3d metals in Si, and were 0.43 eV (16%) from measured ones on average, and mostly too low.", "formation_energies": "They are VASP's, all lowered by 0.02 eV, which is our DFT code's difference from it on single points at a charge of +1, each with its own elements. That is because VASP's PAW files here are lighter."}, "values": {"host_band_gap_in_HSE06_eV": 2.5, "stable_charges": [2, 1, 0], "further_charges_may_be_stable": true, "transition_levels": [{"charges": "+2/+1", "above_valence_band_eV": 0.71, "below_conduction_band_eV": 1.79}, {"charges": "+1/0", "above_valence_band_eV": 1.53, "below_conduction_band_eV": 0.97}], "formation_energy_with_fermi_level_at_valence_band_top_eV": {"+2": -1.21, "+1": -0.49, "0": 1.03}, "formation_energy_with_fermi_level_in_mid_gap_eV": 0.75, "growth_for_these_energies": {"favours_the_defect": "most", "chemical_potentials_from_elements_at_0_K_eV": {"Ti": -0.95, "Zn": -0.01}, "in_equilibrium_with": ["the phases into which the crystal would decompose, in its place", "solid TiZn₁₆ from the Materials Project", "solid ZnSe from the Materials Project", "solid Ti₃Se₄ from the Materials Project"]}, "unpaired_electrons": {"+2": 0, "+1": 1, "0": 2}}, "bader_charges": {"method": "Bader's partition of r²SCAN's density in our DFT code, on VASP's structures and spins, in units of e. They are usually much smaller than formal charges.", "by_the_cell's_charge": {"+2": {"guest": 1.73, "atom_that_it_replaces": 0.84, "nearest_neighbours": [{"element": "Se", "count": 4, "mean_charge": -0.88, "in_the_perfect_crystal": -0.84}]}, "+1": {"guest": 1.61, "atom_that_it_replaces": 0.84, "nearest_neighbours": [{"element": "Se", "count": 4, "mean_charge": -0.94, "in_the_perfect_crystal": -0.84}]}, "0": {"guest": 1.35, "atom_that_it_replaces": 0.84, "nearest_neighbours": [{"element": "Se", "count": 4, "mean_charge": -0.97, "in_the_perfect_crystal": -0.84}]}}}, "second_code": {"method": "Our DFT code repeated the stable states in r²SCAN as single points on VASP's structures and spins, with its own PAW files and its own energies of the elements. It then searched each for a lower electronic state, with the spin free and the atoms held. The structures, the band edges, any change in a larger supercell and any hydrogen-like estimate are taken from the first calculation, so those aren't checked.", "levels_above_valence_band": {"(+2/+1)": {"VASP_eV": 0.71, "dft_eV": 0.69, "difference_as_percent_of_the_gap": -0.6}, "(+1/0)": {"VASP_eV": 1.53, "dft_eV": 1.53, "difference_as_percent_of_the_gap": 0.2}}, "formation_energy_from_the_elements_in_mid_gap": {"VASP_eV": -0.16, "dft_eV": -0.18, "difference_as_percent": -14.9}, "search_by_charge": {"+2": "It found no state more than 0.05 eV lower.", "+1": "It found no state more than 0.05 eV lower.", "0": "It found no state more than 0.05 eV lower."}}, "g0w0": {"method": "Our DFT code ran G₀W₀ from r²SCAN, without spin–orbit coupling, on the host's own cell, with a k-mesh of 2×2×2, and on the defect's closed shells, with the supercell's 64 sites and one k-point. A closed shell's quasiparticle gives the level with the atoms held, and our own code corrects that for the cell's size, taking its charge as a point. VASP's energy of the relaxation that follows is added where an electron leaves, and subtracted where one arrives. A level that takes several electrons at once is the mean of its steps. These levels weren't converged in the cell's size or checked against measurements, and a d or f level can depend strongly on the functional from which G₀W₀ starts.", "host's_gap_eV": 2.88, "levels": {"(+2/+1)": {"r²SCAN's_level_as_percent_of_HSE06's_gap": 28, "G₀W₀'s_level_above_its_valence_band_eV": 0.99, "as_percent_of_its_gap": 34, "steps": [{"from_charge": 2, "to_charge": 1, "G₀W₀'s_level_with_the_atoms_held_eV": 1.32, "r²SCAN's_relaxation_energy_eV": 0.3, "change_in_a_larger_supercell_eV": -0.03}]}}}}, "HSE06": {"method": {"name": "HSE06 supercell at one k-point, with the atoms relaxed from where r²SCAN left them after a search in PBEsol, and corrected for its size, with r²SCAN's changes of energy in a larger supercell of 128 atoms", "program": "Our DFT code, after the semilocal runs in VASP 6.6.1, with our own scripts for the search, the relaxations and the size correction", "known_error": "As it's run here, against 45 measured levels of 3d metals on a site (19 in Si or Ge), this method was 0.18 eV off on average, or 16% of the gap (101% at worst), where guessing mid-gap is 24% off. Any that it didn't find in the gap (7) count as at its edge. That missed our pass mark, since it often mistook the change from one guest to another. As it's run here, 30 levels of 3d metals were 0.18 eV from measured ones on average, or 21% of their mean depth. Any that it didn't find in the gap (5) count as at its edge. The tests of the method as it's run here weren't blind: the calculation, and our rules for which values count, were refined after results on those cases had been seen, though nothing was fitted to them."}, "values": {"host_band_gap_eV": 2.5, "stable_charges": [2, 1, 0], "further_charges_may_be_stable": true, "transition_levels": [{"charges": "+2/+1", "above_valence_band_eV": 0.35, "below_conduction_band_eV": 2.15}, {"charges": "+1/0", "above_valence_band_eV": 1.42, "below_conduction_band_eV": 1.08}], "capture_of_a_carrier": {"charge_before": 0, "captures": "hole", "zero_phonon_line_eV": 1.42, "relaxation_energy_eV": 0.31, "mean_phonon_energy_meV": 25, "huang_rhys_factor": 12.5, "classical_barrier_to_nonradiative_capture_eV": 0.98, "emission_peak_if_radiative_eV": 1.11, "emission_width_at_300_K_eV": 0.31}}}, "DD-RSH-CAM": {"method": {"name": "DD-RSH-CAM supercell at one k-point, with the atoms relaxed from where r²SCAN left them after a search in PBEsol, and corrected for its size, with r²SCAN's changes of energy in a larger supercell of 128 atoms", "program": "Our DFT code, after the semilocal runs in VASP 6.6.1, with our own scripts for the search, the relaxations and the size correction", "known_error": "As it's run here, against 42 measured levels of 3d metals on a site (19 in Si or Ge), this method was 0.23 eV off on average, or 19% of the gap (89% at worst), where guessing mid-gap is 24% off. Any that it didn't find in the gap (7) count as at its edge. That missed our pass mark, since it often mistook the change from one guest to another. It gave no value for 3 more. As it's run here, 27 levels of 3d metals were 0.44 eV from measured ones on average, or 51% of their mean depth. We count that as a miss. Any that it didn't find in the gap (7) count as at its edge. It gave no value for 3 more, which may be the harder ones. The tests of the method as it's run here weren't blind: the calculation, and our rules for which values count, were refined after results on those cases had been seen, though nothing was fitted to them."}, "values": {"host_band_gap_eV": 3.2, "stable_charges": [2, 1, 0], "further_charges_may_be_stable": true, "transition_levels": [{"charges": "+2/+1", "above_valence_band_eV": 0.33, "below_conduction_band_eV": 2.87}, {"charges": "+1/0", "above_valence_band_eV": 1.61, "below_conduction_band_eV": 1.59}], "capture_of_a_carrier": {"charge_before": 0, "captures": "hole", "zero_phonon_line_eV": 1.61, "relaxation_energy_eV": 0.36, "mean_phonon_energy_meV": 26, "huang_rhys_factor": 14.0, "classical_barrier_to_nonradiative_capture_eV": 1.1, "emission_peak_if_radiative_eV": 1.26, "emission_width_at_300_K_eV": 0.33}}}}, "formation_energy_from_the_elements_in_mid_gap": {"about": "The guest comes from its element at 0 K, and any atom that it replaces returns to its own, so no compound limits their chemical potentials. The Fermi level is in the middle of HSE06's gap, and each method has its own lowest charge there. The elements have r²SCAN's structures and magnetic orders in each method, but for weak moments and moves worth under 0.05 eV, and any change that r²SCAN found in a larger supercell is added in each. Unless it's noted otherwise, the r²SCAN and rev-vdW-DF2 values are VASP's, shifted by our DFT code's difference from it on single points in r²SCAN. The HSE06 value comes from the same code and supercells as its levels, with no dispersion forces. The rev-vdW-DF2 value comes from single points in VASP on r²SCAN's structures and spins, at each charge within 0.5 eV of the lowest in r²SCAN. HSE06's and rev-vdW-DF2's formation energies haven't been checked against measurements. HSE06's value rests on elemental Ti, and a hybrid is poorly suited to a metal with partly filled d bands.", "r²SCAN": {"program": "VASP, shifted towards our DFT code", "charge": 1, "energy_eV": -0.18}, "HSE06": {"program": "our DFT code", "charge": 1, "energy_eV": -0.37, "by_charge_with_fermi_level_at_valence_band_top_eV": {"+2": -1.96, "+1": -1.61, "0": -0.2}}, "rev-vdW-DF2": {"program": "VASP, shifted towards our DFT code", "charge": 1, "energy_eV": 0.15}, "agreement": {"on_the_sign": "they disagree", "spread_eV": 0.52, "spread_as_percent_of_the_mean_size": 223}}, "explaining_quantities": {"about": "These are for the first supercell, and the charges that came out stable, except those whose energy is only an estimate. Each functional relaxes from the last one's structure, and stops once it's predicted to gain under 8 meV more (16 in r²SCAN, after its first step), so distances may be a few hundredths of an Å off its own minimum, or still the last one's. One k-point can split bonds that should be equal, by as much as 6% for a soft centre in a narrow gap, and so a splitting of that size doesn't show a real distortion. A guest's move off its site may be false too. Orbitals are Kohn–Sham ones at the supercell's one k-point, which misses the band edges, and count from that functional's own valence-band top with no correction for the cell's charge, so they aren't transition levels. The nearest atoms needn't all be bonded.", "host_band_edges_on_r²SCAN's_structure_with_the_mean_potentials_aligned": {"r²SCAN": {"valence_band_top_eV": 0.0, "conduction_band_bottom_eV": 1.95}, "HSE06": {"valence_band_top_eV": -0.34, "conduction_band_bottom_eV": 2.16}}, "host_static_permittivity_in_r²SCAN_principal_values": [9.2, 9.2, 9.2], "r²SCAN": {"moments_and_shares": "within VASP's atomic spheres", "nearest_atoms_of_the_replaced_atom_Å": {"Se": [2.47, 2.47, 2.47, 2.47]}, "by_charge": {"+2": {"no_atom_moved_in_this_functional": true, "nearest_atoms_Å": {"Se": [2.42, 2.43, 2.43, 2.43]}, "guest_off_its_site_Å": 0.04, "largest_move_of_a_host_atom_Å": 0.1, "the_cell's_moment_μB": 0, "highest_filled_orbital": {"eV": -0.28, "percent_on_the_guest": 2}, "lowest_empty_orbital": {"eV": 1.08, "percent_on_the_guest": 83}}, "+1": {"nearest_atoms_Å": {"Se": [2.51, 2.52, 2.51, 2.52]}, "guest_off_its_site_Å": 0.04, "largest_move_of_a_host_atom_Å": 0.08, "the_cell's_moment_μB": 1, "moment_on_the_guest_μB": 0.93, "highest_filled_orbital": {"eV": 0.69, "percent_on_the_guest": 83}, "lowest_empty_orbital": {"eV": 1.29, "percent_on_the_guest": 86}}, "0": {"nearest_atoms_Å": {"Se": [2.59, 2.59, 2.59, 2.6]}, "guest_off_its_site_Å": 0.01, "largest_move_of_a_host_atom_Å": 0.13, "the_cell's_moment_μB": 2, "moment_on_the_guest_μB": 1.62, "highest_filled_orbital": {"eV": 1.57, "percent_on_the_guest": 88}, "lowest_empty_orbital": {"eV": 2.79, "percent_on_the_guest": 14}}}}, "HSE06": {"moments_and_shares": "Hirshfeld's and Voronoi's, in our DFT code", "nearest_atoms_of_the_replaced_atom_Å": {"Se": [2.47, 2.47, 2.47, 2.47]}, "by_charge": {"+2": {"nearest_atoms_Å": {"Se": [2.41, 2.42, 2.42, 2.42]}, "guest_off_its_site_Å": 0.03, "largest_move_of_a_host_atom_Å": 0.11, "the_cell's_moment_μB": 0, "highest_filled_orbital": {"eV": -0.29, "percent_on_the_guest": 1}, "lowest_empty_orbital": {"eV": 1.85, "percent_on_the_guest": 70}}, "+1": {"nearest_atoms_Å": {"Se": [2.5, 2.5, 2.5, 2.5]}, "guest_off_its_site_Å": 0.03, "largest_move_of_a_host_atom_Å": 0.07, "the_cell's_moment_μB": 1, "moment_on_the_guest_μB": 0.94, "highest_filled_orbital": {"eV": -0.04, "percent_on_the_guest": 50}, "lowest_empty_orbital": {"eV": 2.24, "percent_on_the_guest": 74}}, "0": {"nearest_atoms_Å": {"Se": [2.57, 2.57, 2.57, 2.58]}, "guest_off_its_site_Å": 0.01, "largest_move_of_a_host_atom_Å": 0.11, "the_cell's_moment_μB": 2, "moment_on_the_guest_μB": 1.73, "highest_filled_orbital": {"eV": 1.12, "percent_on_the_guest": 77}, "lowest_empty_orbital": {"eV": 3.38, "percent_on_the_guest": 3}}}}, "DD-RSH-CAM": {"moments_and_shares": "Hirshfeld's and Voronoi's, in our DFT code", "nearest_atoms_of_the_replaced_atom_Å": {"Se": [2.47, 2.47, 2.47, 2.47]}, "by_charge": {"+2": {"nearest_atoms_Å": {"Se": [2.4, 2.4, 2.4, 2.4]}, "guest_off_its_site_Å": 0.02, "largest_move_of_a_host_atom_Å": 0.11, "the_cell's_moment_μB": 0, "highest_filled_orbital": {"eV": -0.3, "percent_on_the_guest": 1}, "lowest_empty_orbital": {"eV": 2.59, "percent_on_the_guest": 68}}, "+1": {"nearest_atoms_Å": {"Se": [2.49, 2.49, 2.49, 2.5]}, "guest_off_its_site_Å": 0.03, "largest_move_of_a_host_atom_Å": 0.07, "the_cell's_moment_μB": 1, "moment_on_the_guest_μB": 0.95, "highest_filled_orbital": {"eV": -0.24, "percent_on_the_guest": 1}, "lowest_empty_orbital": {"eV": 3.05, "percent_on_the_guest": 71}}, "0": {"nearest_atoms_Å": {"Se": [2.58, 2.58, 2.58, 2.58]}, "guest_off_its_site_Å": 0.01, "largest_move_of_a_host_atom_Å": 0.11, "the_cell's_moment_μB": 2, "moment_on_the_guest_μB": 1.77, "highest_filled_orbital": {"eV": 0.61, "percent_on_the_guest": 73}, "lowest_empty_orbital": {"eV": 4.08, "percent_on_the_guest": 2}}}}}, "structure": {"host": {"relaxed_in": "r²SCAN", "relaxed_by": "our DFT code", "cell": {"a": 11.404}, "sites": [["Mg", "4a", 0, 0, 0], ["Zn", "4b", 0.5, 0.5, 0.5], ["Zn", "24g", 0.0001, 0.25, 0.25], ["Se", "16e", 0.128, 0.128, 0.128], ["Se", "16e", 0.6251, 0.6251, 0.6251]], "starting_structure": "an ordered model of a disordered alloy, made by putting other elements into a structure from the Materials Project or the Crystallography Open Database and relaxing it with the learned potential PET-OMat"}, "defect_in_r²SCAN": {"supercell_vectors_Å": [[0.0, 11.404, 0.0], [-11.404, 0.0, 0.0], [0.0, 0.0, 11.404]], "the_16_nearest_atoms_from_the_guest_by_charge_Å": {"+2": [["Se", -1.4, -1.4, 1.4], ["Se", -1.45, 1.38, -1.38], ["Se", 1.38, -1.45, -1.38], ["Se", 1.38, 1.38, 1.45], ["Zn", 0.03, 2.87, -2.87], ["Zn", 2.87, 2.87, -0.03], ["Zn", 2.87, 0.03, -2.88], ["Zn", -0.09, -2.93, -2.88], ["Zn", -0.09, 2.88, 2.93], ["Zn", 2.88, -0.09, 2.93], ["Zn", -2.93, -0.09, -2.88], ["Zn", -2.93, 2.88, 0.09], ["Zn", 2.88, -2.94, 0.09], ["Zn", -2.93, 0.04, 2.93], ["Zn", 0.04, -2.93, 2.93], ["Zn", -2.93, -2.93, -0.04]], "+1": [["Se", 1.42, 1.42, 1.5], ["Se", 1.42, -1.47, -1.47], ["Se", -1.46, 1.42, -1.47], ["Se", -1.44, -1.45, 1.48], ["Zn", 2.86, 2.86, -0.01], ["Zn", 2.88, 0.0, -2.88], ["Zn", 0.0, 2.88, -2.88], ["Zn", -2.91, 2.86, 0.04], ["Zn", 2.86, -2.91, 0.04], ["Zn", -0.06, 2.87, 2.91], ["Zn", 2.88, -0.06, 2.91], ["Zn", -2.9, -2.9, -0.01], ["Zn", -2.92, -0.06, -2.88], ["Zn", -0.06, -2.92, -2.88], ["Zn", -2.92, 0.01, 2.9], ["Zn", 0.01, -2.92, 2.91]], "0": [["Se", 1.49, 1.49, 1.51], ["Se", 1.49, -1.51, -1.49], ["Se", -1.51, 1.49, -1.49], ["Se", -1.5, -1.5, 1.5], ["Zn", 2.88, 2.88, 0.01], ["Zn", -0.02, 2.88, -2.88], ["Zn", 2.88, -0.01, -2.88], ["Zn", 2.88, -0.01, 2.89], ["Zn", -0.01, 2.88, 2.89], ["Zn", -2.89, -0.01, -2.88], ["Zn", -0.01, -2.89, -2.88], ["Zn", 2.88, -2.9, 0.01], ["Zn", -2.9, 2.88, 0.0], ["Zn", -0.01, -2.9, 2.89], ["Zn", -2.9, -0.02, 2.89], ["Zn", -2.89, -2.9, 0.01]]}}}, "notes": {"on all the methods": ["Charges from +2 to 0 were calculated, in a supercell of 64 atoms whose images lie 11.4 Å apart. There, at one mean-value k-point, away from Γ, VASP relaxed 33 defect structures with PBEsol, and then, with r²SCAN, the best at each charge that the defect held. A relaxation stops, often at its first step in the second functional, once it is predicted to gain under 4 meV more in the first or 8 meV in the second (16 after its first step), and that gain is counted. One that runs out of steps may have up to 50 meV left. The size correction (after Kumagai and Oba) uses a static permittivity of 9.2. Of the structures in PBEsol, 12 began from random distortions on the reported site, at charges of +2, +1 and 0. Where PBEsol left other forms near the best there, the lowest few were relaxed in r²SCAN too. That stage found no clearly lower state that is counted. Each of two sites of Zn had its own search through the charges. The numbers here are for the site Zn1, on which the defect costs least in r²SCAN, to within 0.05 eV, at a charge of 0.", "The levels on the other site are only for information, and are from r²SCAN's energies in the first supercell, counted from HSE06's valence-band top. On Zn2 it costs 0.01 eV less in mid-gap, and has (+2/+1) at 0.71 eV; (+1/0) at 1.61 eV.", "Only the nearest neighbours are listed, so longer bonds may be left out.", "An element's sites are numbered in the order in which the structure lists them.", "Every value leaves out spin–orbit coupling, which in r²SCAN narrows the host's gap by 0.12 eV (6%).", "The host was relaxed with its symmetry kept. On a coarser k-mesh that both codes took, VASP's gap with the supercell's PAW files differs from our DFT code's in HSE06 by −0.019 eV (−0.7%), and in DD-RSH-CAM by −0.023 eV (−0.7%).", "DD-RSH-CAM's share of exact exchange comes from the electronic permittivity in r²SCAN, and wasn't made self-consistent. Fitted to the screening in the random-phase approximation on r²SCAN's bands, its inverse range is 1.22 Å⁻¹.", "The search can still miss a lower structure. In 91 settled defects of a random sample, twelve further random starting structures at each charge that they held lowered the least energy at some Fermi level by over 0.1 eV in 11, in r²SCAN's first supercell. The median of those falls was 0.4 eV (17% of the gap), and the largest 1.9 eV. Counting unstable charges too, 27 of 424 states fell by over 0.1 eV. This record's values include no such further random structures.", "To scale any error here, 0.1 eV is 4% of this crystal's gap in HSE06. The tests and other runs of ours that the methods' notes cite mostly used earlier builds of the programs."], "on r²SCAN": ["Aligned by the mean electrostatic potential, HSE06's valence-band top lies 0.34 eV below r²SCAN's, and its conduction-band bottom 0.20 eV above r²SCAN's, whose gap is 1.95 eV with the supercell's settings. Unless it is said below, a deep level stays put while those edges move, so its depth changes by that edge's shift.", "With r²SCAN, VASP also relaxed the states that are stable or nearly so in a larger supercell, of 128 atoms whose images lie 16.1 Å apart, and corrected them likewise. That changed their energies by +0.06 eV at +2, +0.03 eV at +1 and +0.01 eV at 0. The results include those changes, while the structures and the relaxation that follows a capture are the first cell's. Any other charge takes the change of the nearest one that was repeated. Counting from the valence-band top, the first cell alone gave (+2/+1) at 0.74 eV; (+1/0) at 1.54 eV.", "At a charge of +2, it has 4 Se at 2.43 Å, where Zn had 4 Se at 2.47 Å. At a charge of +1, with one unpaired electron and 89% of the atoms' spin on one Ti, it has 4 Se at 2.51 Å, where Zn had 4 Se at 2.47 Å. At a charge of 0, with two unpaired electrons and 92% of the atoms' spin on one Ti, it has 4 Se at 2.60 Å, where Zn had 4 Se at 2.47 Å.", "These energies put the crystal 8 meV per atom above its competing phases of other formulas, which is within the functional's error, so it is taken as level with them, which narrows the chemical potentials' range or fixes them.", "Of that relaxation, 0.09 eV is the correction for the cell's size, mostly for the ions' polarisation beyond it. The motion and its forces are only those within the cell. By the forces that set off that motion, the phonons' mean energy is 22 meV, and so the Huang–Rhys factor is 15. That makes the band 0.20 eV wide at half its height in the cold, and 0.32 eV at 300 K. The two states' parabolas cross 1.1 eV up, which is the classical barrier to capture without light. Any error in HSE06's gap passes into these energies. Stiff modes rule the phonons' mean energy, so the Huang–Rhys factor is a lower bound. This isn't the light of a transition within Ti's own d or f shells, which wasn't calculated. In our tests of an earlier version of this method in GaN, emission peaks were 0.15 to 0.9 eV too low, or 4 to 26% of its gap.", "Where Ti has a partly filled d or f shell, its levels are less sure, since r²SCAN misplaces such a shell. No run was made at a negative charge, since the search stops where PBEsol shows no level of the defect's own for more electrons, so such a state isn't ruled out.", "With the Fermi level less than 0.60 eV above the valence-band top its energy is below zero, so it would form until it had pushed the Fermi level back.", "HSE06 often makes so wide a gap too narrow, by a few tenths of an eV or, in the widest, by over 2 eV, so levels may lie further from one edge or both than is given, and one just inside the true gap may be missed. The edges' error also passes into the formation energies of charged states, and of those with a shallow or localised carrier.", "The chemical potentials rest on energies at 0 K in r²SCAN, by our DFT code, of the elements, the host and any competing phases, each relaxed within its symmetry and searched for lower magnetic states in small cells. Those phases were picked from lists of known and predicted crystals by earlier calculations and learned potentials' estimates, so one may have been missed. Unmeasured cells that seem to be only the host with a little of the guest weren't counted."], "on HSE06": ["Our DFT code then relaxed the perfect cell and three of the defect's structures in HSE06, on the same lattice. The perfect cell's atoms hardly moved. The valence-band top and the gap of 2.50 eV are HSE06's by our DFT code for the crystal's own cell, whose atoms were relaxed likewise, but on a k-mesh and with its symmetry kept. That hardly changed the gap.", "At each structure's end our DFT code searched for a lower electronic state, with the net spin free. The atoms were held in that search, so it can miss a state that is lower only once they have moved. For the states that count it found none more than 0.03 eV lower.", "With r²SCAN, VASP also relaxed the states that are stable or nearly so in a larger supercell, of 128 atoms whose images lie 16.1 Å apart, and corrected them likewise. That changed their energies by +0.06 eV at +2, +0.03 eV at +1 and +0.01 eV at 0. HSE06 wasn't run in that cell, and its energies at those charges are given the same changes. Any other charge takes the change of the nearest one that was repeated.", "As the Fermi level rises through the gap, the defect's charge goes from +2 to +1, then 0. (+2/+1) lies 0.35 eV above the valence-band top and 2.15 eV below the conduction-band bottom. (+1/0) lies 1.42 eV above the valence-band top and 1.08 eV below the conduction-band bottom. No negative state was found to be stable in the gap.", "At a charge of +2, it has 4 Se at 2.41 Å, where Zn had 4 Se at 2.47 Å. At a charge of +1, with one unpaired electron and 92% of the atoms' spin on one Ti, it has 4 Se at 2.50 Å, where Zn had 4 Se at 2.47 Å. At a charge of 0, with two unpaired electrons and 87% of the atoms' spin on one Ti, it has 4 Se at 2.58 Å, where Zn had 4 Se at 2.47 Å.", "The defect's own relaxation in HSE06 gained 0.01 eV at +2, 0.01 eV at +1 and 0.02 eV at 0.", "At a charge of 0 the defect can capture a hole from the valence-band top, which frees 1.42 eV. The atoms then move, by 1.9 amu^½ Å in mass-weighted distance, and give 0.31 eV to phonons, so the emission peaks at 1.11 eV. Of that relaxation, 0.09 eV is the correction for the cell's size, mostly for the ions' polarisation beyond it. The motion and its forces are only those within the cell. By the forces that set off that motion, the phonons' mean energy is 25 meV, and so the Huang–Rhys factor is 13. That makes the band 0.21 eV wide at half its height in the cold, and 0.31 eV at 300 K. The two states' parabolas cross 0.98 eV up, which is the classical barrier to capture without light. Any error in HSE06's gap passes into these energies. Stiff modes rule the phonons' mean energy, so the Huang–Rhys factor is a lower bound. This isn't the light of a transition within Ti's own d or f shells, which wasn't calculated. This hybrid's light, as it's calculated here, wasn't checked against measurement.", "Where Ti has a partly filled d or f shell, its levels are less sure, since its starting structures and spins come from semilocal functionals, and a hybrid too can misplace such a shell. No run was made at a negative charge, since the search stops where PBEsol shows no level of the defect's own for more electrons, so such a state isn't ruled out.", "HSE06 often makes so wide a gap too narrow, by a few tenths of an eV or, in the widest, by over 2 eV, so levels may lie further from one edge or both than is given, and one just inside the true gap may be missed."], "on DD-RSH-CAM": ["Our DFT code then relaxed the perfect cell and three of the defect's structures in DD-RSH-CAM, on the same lattice. The perfect cell's atoms moved by up to 0.01 Å, which gained 0.02 eV, and the defect's structures were given the same moves beforehand. The valence-band top and the gap of 3.20 eV are DD-RSH-CAM's by our DFT code for the crystal's own cell, whose atoms were relaxed likewise, but on a k-mesh and with its symmetry kept. That hardly changed the gap. DD-RSH-CAM's share of exact exchange falls from 100% at short range to 16% at long range, which is the inverse of the crystal's electronic permittivity, and is half way between at 0.4 Å.", "At each structure's end our DFT code searched for a lower electronic state, with the net spin free. The atoms were held in that search, so it can miss a state that is lower only once they have moved. For the states that count it found none more than 0.03 eV lower.", "With r²SCAN, VASP also relaxed the states that are stable or nearly so in a larger supercell, of 128 atoms whose images lie 16.1 Å apart, and corrected them likewise. That changed their energies by +0.06 eV at +2, +0.03 eV at +1 and +0.01 eV at 0. DD-RSH-CAM wasn't run in that cell, and its energies at those charges are given the same changes. Any other charge takes the change of the nearest one that was repeated.", "As the Fermi level rises through the gap, the defect's charge goes from +2 to +1, then 0. (+2/+1) lies 0.33 eV above the valence-band top and 2.87 eV below the conduction-band bottom. (+1/0) lies 1.61 eV above the valence-band top and 1.59 eV below the conduction-band bottom. No negative state was found to be stable in the gap.", "That puts (+2/+1) 1.79 eV and (+1/0) 0.97 eV below HSE06's conduction-band bottom.", "At a charge of +2, it has 4 Se at 2.40 Å, where Zn had 4 Se at 2.47 Å. At a charge of +1, with one unpaired electron and 94% of the atoms' spin on one Ti, it has 4 Se at 2.49 Å, where Zn had 4 Se at 2.47 Å. At a charge of 0, with two unpaired electrons and 89% of the atoms' spin on one Ti, it has 4 Se at 2.58 Å, where Zn had 4 Se at 2.47 Å.", "The defect's own relaxation in DD-RSH-CAM gained 0.03 eV at +2, 0.02 eV at +1 and 0.01 eV at 0.", "At a charge of 0 the defect can capture a hole from the valence-band top, which frees 1.61 eV. The atoms then move, by 2.0 amu^½ Å in mass-weighted distance, and give 0.36 eV to phonons, so the emission peaks at 1.26 eV. Of that relaxation, 0.10 eV is the correction for the cell's size, mostly for the ions' polarisation beyond it. The motion and its forces are only those within the cell. By the forces that set off that motion, the phonons' mean energy is 26 meV, and so the Huang–Rhys factor is 14. That makes the band 0.23 eV wide at half its height in the cold, and 0.33 eV at 300 K. The two states' parabolas cross 1.1 eV up, which is the classical barrier to capture without light. Any error in DD-RSH-CAM's gap passes into these energies. Stiff modes rule the phonons' mean energy, so the Huang–Rhys factor is a lower bound. This isn't the light of a transition within Ti's own d or f shells, which wasn't calculated. This hybrid's light, as it's calculated here, wasn't checked against measurement.", "Where Ti has a partly filled d or f shell, its levels are less sure, since its starting structures and spins come from semilocal functionals, and a hybrid too can misplace such a shell. No run was made at a negative charge, since the search stops where PBEsol shows no level of the defect's own for more electrons, so such a state isn't ruled out."]}, "run_times": ["HSE06 single point, with a search for lower states, in our DFT code, 2 runs (64 atoms): 278 to 2,066 s each on 8 vCPUs (AMD EPYC, Intel Xeon).", "HSE06 relaxation, with a search for lower states, in our DFT code, 4 runs (64 atoms): 144 to 1,622 s each on 8 vCPUs (Intel Xeon).", "HSE06 band edges of the host in our DFT code, 2 runs (16 atoms): 53 to 92 s each on 16 vCPUs (Intel Xeon).", "HSE06 relaxation of the host's own cell in our DFT code (16 atoms): 105 s on 8 vCPUs (Intel Xeon).", "DD-RSH-CAM single point, with a search for lower states, in our DFT code, 2 runs (64 atoms): 599 to 3,231 s each on 8 vCPUs (Intel Xeon).", "DD-RSH-CAM relaxation, with a search for lower states, in our DFT code, 4 runs (64 atoms): 867 to 3,114 s each on 8 vCPUs (Intel Xeon).", "DD-RSH-CAM band edges of the host in our DFT code, 2 runs (16 atoms): 64 to 142 s each on 16 vCPUs (AMD EPYC, Intel Xeon).", "DD-RSH-CAM relaxation of the host's own cell in our DFT code (16 atoms): 224 s on 8 vCPUs (Intel Xeon).", "HSE06 single point of a reference in our DFT code, 2 runs (2 atoms): 21 to 24 s each on 8 vCPUs (AMD EPYC).", "r²SCAN single point, with a search for lower states, in our DFT code, 4 runs (64 atoms): 57 to 268 s each on 8 vCPUs (AMD EPYC, Intel Xeon).", "r²SCAN single point of a reference in our DFT code, 2 runs (2 atoms): 4 to 6 s each on 8 vCPUs (AMD EPYC).", "G₀W₀ of the host in our DFT code (16 atoms): 23 s on 16 vCPUs (AMD EPYC).", "G₀W₀ of a doped supercell in our DFT code (64 atoms): 69 s on 16 vCPUs (AMD EPYC)."]}